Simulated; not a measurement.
{"formula": "Zr3CN2", "space_group": "P-3m1", "property": "relaxed structure and formation energy", "method": {"name": "r²SCAN", "program": "our DFT code", "known_error": "On compounds other than oxides and halides in our tests, it missed measured formation enthalpies by 0.06 eV per atom and volumes by 1.6% on average. Its competing phases and elements may have used any of our builds. Put on one zero, their energies agreed within 0.13 meV per atom in nine of ten, but about one magnetic run in fifty ended in another state."}, "notes": ["A learned potential took the relaxation's first steps, and DFT finished it. No distortion of lower symmetry was looked for, except any that an order of spins or orbitals brings, so the crystal may be unstable against one.", "The hull is built from a list of measured and predicted phases of these elements, in the same method. Most of those were relaxed by a learned potential and then loosely by DFT, which in a few left the potential's cell as it was.", "In our tests the cohesive energies of 22 transition metals missed by 0.4 eV per atom on average, and a compound carries its elements' errors in proportion.", "The states at the Fermi level are averaged over about 0.1 eV.", "A label such as Zr1 counts that element's sites, in the structure's order.", "The formation energy is relative to ω-Zr (lower in r²SCAN than its usual form), graphite and N₂ molecules."], "structure": {"cell": {"a": 3.274, "c": 8.022}, "sites": [["Zr", "1a", 0, 0, 0], ["Zr", "2d", "1/3", "2/3", 0.3354], ["C", "1b", 0, 0, 0.5], ["N", "2d", "1/3", "2/3", 0.8393]], "relaxed_in": "r²SCAN", "before_relaxation": {"source": "a calculated one, made by putting other elements into a structure from the Materials Project or the Crystallography Open Database and relaxing it with the learned potential PET-OMat", "space_group": "P-3m1", "cell": {"a": 3.283, "c": 8.018}, "sites": [["Zr", "1a", 0, 0, 0], ["Zr", "2d", "1/3", "2/3", 0.3356], ["C", "1b", 0, 0, 0.5], ["N", "2d", "1/3", "2/3", 0.8392]]}}, "values": {"formation_energy_eV_per_atom": -1.662, "energy_above_hull_meV_per_atom": 14, "cohesive_energy_eV_per_atom": 7.37, "band_gap_eV": 0.0, "states_at_fermi_level_per_eV_per_atom": 0.3, "unenhanced_sommerfeld_coefficient_mJ_per_K2_per_mol_of_atoms": 0.71, "density_g_per_cm3": 7.0, "volume_Å3_per_atom": 12.41, "magnetic_order": "none", "dimensions_of_bonding": 3, "is_polar": false, "nearest_neighbours_Å": {"Zr–N": 2.29, "Zr–C": 2.31}, "neighbours": {"Zr1": "6 N at 2.29 Å and 12 Zr (6 at 3.27 and 6 at 3.29 Å) [ZrN₆ octahedron]", "Zr2": "3 C at 2.31 Å, 3 N at 2.35 Å and 12 Zr (3 at 3.25, 6 at 3.27 and 3 at 3.29 Å) [ZrC₃N₃ octahedron]", "C": "6 Zr at 2.31 Å", "N": "6 Zr (3 at 2.29 and 3 at 2.35 Å)"}, "lowest_mixture_of_other_formulas": [{"formula": "Zr2CN", "space_group": "I4_1/amd", "share_of_atoms": 0.667, "formation_energy_eV_per_atom": -1.534, "structure_is_from": "our own calculations"}, {"formula": "ZrN", "space_group": "P6_3/mmc", "share_of_atoms": 0.333, "formation_energy_eV_per_atom": -1.953, "structure_is_from": "our own calculations"}], "energy_above_that_mixture_meV_per_atom": 12}, "repeats": [{"of": "relaxation and ground state", "report": ["VASP relaxed Zr₃CN₂ again in r²SCAN, from our DFT code's structure but with its own starting spins, with VASP's own PAW files and energies of the elements. Our DFT code's values are in brackets.", "It has space group P-3m1, with a = 3.275 Å (3.274 Å), c = 8.022 Å (8.022 Å), and no atom shifted by more than 0.005 Å within the cell.", "Formation energy: −1.661 eV per atom (−1.662).", "Volume: 12.42 Å³ per atom (12.41).", "Gap: 0.00 eV (0.00)."], "run_times": {"this_calculation": ["The learned potential PET-OMat, finite-difference Hessian to precondition DFT's relaxation, 2 runs (6 atoms): 8 to 10 s each on 4 vCPUs (Intel Xeon)."]}}], "notes_on_the_results": {"notes": ["Through its 6 N, Zr1 shares edges with 12 Zr, and corners with 6 Zr (Zr–N–Zr 178°). Through its 3 C and 3 N, Zr2 shares edges with 12 Zr, and corners with 6 Zr (Zr–C/N–Zr 178 to 180°).", "The crystal lies 14 meV per atom above another structure of this formula, one from Alexandria in space group Immm. That structure has a formation energy of −1.675 eV per atom and 12.4 Å³ per atom, and is listed with 6 atoms in its primitive cell. On its own mesh of k-points, that structure's gap is zero in r²SCAN.", "The ZrN in the mixture lies 16 meV per atom below a measured form, which is in space group Fm-3m (COD 1538058).", "No lower state came from starting with parallel spins."]}, "run_times": {"relaxation_and_ground_state": ["Our DFT code, r²SCAN single point, 5 runs (6 atoms): from 3 s (540 k-points, light settings) to 8 s (540 k-points, spin-polarised, light settings) on 4 vCPUs (AMD EPYC), summing to 25 s.", "Our DFT code, r²SCAN relaxation (6 atoms, 605 k-points, 6 steps): 6 s on 4 vCPUs (AMD EPYC).", "Our DFT code, r²SCAN single point with band energies (6 atoms, 576 k-points, bands at 323 k-points): 10 s on 4 vCPUs (AMD EPYC).", "Together these used 2.7 vCPU-minutes."]}}